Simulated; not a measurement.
{"formula": "Sr2AlSbO6", "space_group": "Fm-3m", "property": "relaxed structure and formation energy", "method": {"name": "r²SCAN", "program": "dft", "known_error": "On oxides and halides in our tests, it missed measured formation enthalpies by 0.07 eV per atom and volumes by 1% on average. Its competing phases and elements may have used any of our builds. Put on one zero, their energies agreed within 0.13 meV per atom in nine of ten, but about one magnetic run in fifty ended in another state."}, "notes": ["A learned potential took the relaxation's first steps, and DFT finished it. No distortion of lower symmetry was looked for, except any that an order of spins or orbitals brings, so the crystal may be unstable against one.", "The values with spin–orbit coupling rest on a further run, with no atom moved. All the others leave it out.", "The hull is built from a list of measured and predicted phases of these elements, in the same method. Most of those were relaxed by a learned potential and then loosely by DFT, which in a few left the potential's cell as it was.", "The formation energy is relative to fcc Sr (ferromagnetic in r²SCAN, unlike the real metal; the moments lower that metal by about 8 meV per Sr atom), fcc Al, rhombohedral Sb and O₂ molecules.", "Our list of phases has no other structure of this formula, so none was compared.", "The relaxed crystal is itself among the listed phases, one from the Materials Project.", "The gap in r²SCAN is typically 20 to 30% too narrow, by our tests."], "values": {"formation_energy_eV_per_atom": -2.785, "energy_above_hull_meV_per_atom": 0, "cohesive_energy_eV_per_atom": 5.46, "band_gap_eV": 3.14, "gap_is_direct": true, "least_direct_gap_eV": 3.14, "density_g_per_cm3": 5.94, "volume_Å3_per_atom": 11.73, "magnetic_order": "none", "formation_energy_with_spin_orbit_eV_per_atom": -2.781, "band_gap_with_spin_orbit_eV": 3.14, "least_direct_gap_with_spin_orbit_eV": 3.14, "dimensions_of_bonding": 3, "is_polar": false, "nearest_neighbours_Å": {"Al–O": 1.91, "Sb–O": 1.97, "Sr–O": 2.75}, "neighbours": {"Sr": "12 O at 2.75 Å [SrO₁₂ cuboctahedron]", "Al": "6 O at 1.91 Å [AlO₆ octahedron]", "Sb": "6 O at 1.97 Å [SbO₆ octahedron]", "O": "1 Al at 1.91 Å, 1 Sb at 1.97 Å (Al–O–Sb 180°) and 4 Sr at 2.75 Å"}, "shortest_distances_of_other_pairs_Å": {"Sr–Al": 3.37, "Sr–Sb": 3.37, "Sr–Sr": 3.89, "Al–Sb": 3.89}, "lowest_mixture_of_other_formulas": [{"formula": "Sr2Sb2O7", "space_group": "Imma", "share_of_atoms": 0.481, "formation_energy_eV_per_atom": -2.335, "structure_is_from": "the Materials Project"}, {"formula": "Sr3Al4O9", "space_group": "P-1", "share_of_atoms": 0.4, "formation_energy_eV_per_atom": -3.296, "structure_is_by_analogy": true}, {"formula": "Sr6Sb2O11", "space_group": "P1", "share_of_atoms": 0.119, "formation_energy_eV_per_atom": -2.655, "structure_is_by_analogy": true}], "energy_above_that_mixture_meV_per_atom": -28}, "structure": {"cell": {"a": 7.771}, "sites": [["Sr", "8c", 0.25, 0.25, 0.25], ["Al", "4a", 0, 0, 0], ["Sb", "4b", 0.5, 0.5, 0.5], ["O", "24e", 0.2464, 0, 0]], "relaxed_in": "r²SCAN", "before_relaxation": {"source": "a calculated one from the Open Quantum Materials Database", "space_group": "Fm-3m", "cell": {"a": 7.782}, "sites": [["Sr", "8c", 0.25, 0.25, 0.25], ["Al", "4a", 0, 0, 0], ["Sb", "4b", 0.5, 0.5, 0.5], ["O", "24e", 0.2455, 0, 0]]}}, "notes_on_the_results": {"notes": ["Through its 12 O, Sr shares faces with 6 Sr, 4 Al and 4 Sb, and corners with 12 Sr. Through its 6 O, Al shares faces with 8 Sr, and corners with 6 Sb. Through its 6 O, Sb shares faces with 8 Sr, and corners with 6 Al.", "No moments survive from a start with parallel spins.", "The band gap is direct, at Γ."]}, "run_times": {"relaxation_and_ground_state": ["r²SCAN single point, 3 runs (10 atoms): from 3 s (4×4×4 k-mesh) to 12 s (5×5×5 k-mesh, spin-polarised) on 4 vCPUs, summing to 25 s.", "r²SCAN relaxation (10 atoms, 5×5×5 k-mesh, 5 steps): 7 s on 4 vCPUs (Intel Xeon 6975P-C).", "r²SCAN single point with band energies, 2 runs (10 atoms, 5×5×5 k-mesh): 6 s (bands at 32 k-points) and 6 s (bands at 2 k-points) on 4 vCPUs (Intel Xeon).", "r²SCAN+SOC single point with band energies (10 atoms, 4×4×4 k-mesh, bands at 5 k-points): 12 s on 4 vCPUs (Intel Xeon Platinum 8375C).", "Together these used 3.7 vCPU-minutes."]}}